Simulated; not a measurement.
{"fragment": "Ru(tmm)(CO)3", "formula": "RuC7H6O3", "abbreviations": {"tmm": "trimethylenemethane, C4H6"}, "face": "RuAl(100)", "about": "Part of a network of reactions for the thermal atomic layer deposition of RuAl on itself. The slab was cut from the crystal at rev-vdW-DF2's lattice (a = 2.993 Å), and is 8.8 Å thick, with its lowest 57% of atoms held and Al outermost. In rev-vdW-DF2 it had the lowest surface energy of 8 endings of 5 low-index faces that aren't polar, each in its smallest cell, at chemical potentials midway between those of the film's equilibria with its two neighbouring solids. In rev-vdW-DF2's tests of this slab with Cl, CO and an adatom, a finer k-mesh than the energies' moved an energy of adsorption by up to 0.02 eV (0.9%), a wider cell (where the site was the same) by 0.02 eV (0.9%), and more held layers by 0.02 eV (1.2%), where the percentages are of those energies' mean size.", "method": "Plane-wave PAW DFT. rev-vdW-DF2 made the structures and vibrations, from starts that learned potentials proposed, and r²SCAN+rVV10, optB88-vdW and RPBE are single points on those structures. optB88-vdW is close kin to rev-vdW-DF2, so their agreement shows little, and RPBE has no dispersion, so it binds large fragments too weakly. A star marks what is adsorbed. Each fragment is alone in its cell on a clean face, where a film that grows is crowded and rough. Energies are electronic, with no zero-point energy unless they say so. The slab is Al72Ru54, with its lowest 72 atoms held, in a cell of 1.61 nm² by 27.5 Å, with a dipole correction. Its k-mesh is 2×2 shifted for structures and 3×3 for energies, which are extrapolated from a Gaussian smearing of 0.2 eV. Each energy had a search for lower electronic states. rev-vdW-DF2's also tested for a magnet, and the other methods have spin only where it found one. Free molecules and solids were relaxed in rev-vdW-DF2 too, in cells and meshes of their own, and each method has one cutoff for them and the slab. Atoms count as bonded within 1.22 times the sum of their covalent radii plus 0.1 Å, and hollows of different stacking aren't told apart. Wavenumbers are with the slab held still, so by the reduced mass the stretch of a bond to one of its atoms is too low, by up to about half where that atom is much the lighter.", "search": "The learned potential PET-MAD relaxed 112 starts, which were made by bringing the free molecule down onto the face, so a form that lies behind a barrier isn't among them. It then tried 96 changes to the lowest. Another learned potential relaxed 144 more starts. DFT relaxed 4 of the proposed structures. Its metal stayed off the slab. ", "known_errors": ["Against 9 binding energies of H, O and small molecules on Ru, Rh and Ir, derived from measurements, the mean absolute error was 0.33 eV (29% of the mean size) in rev-vdW-DF2, 0.49 (43%) in r²SCAN+rVV10, 0.33 (29%) in optB88-vdW and 0.29 (25%) in RPBE. In rev-vdW-DF2, all of them were too strong. RPBE's error is mostly that of NH₃ and two alkanes, which it binds too weakly or not at all. In rev-vdW-DF2, 7 differences between them of over 0.2 eV (0.61 on average) were 25% off, and 100% had the right sign. So rev-vdW-DF2 missed our pass mark (0.2 eV and 25%, with differences under 50% off and 85% right in sign). Trends between faces are barely tested. No measured case had a halogen, a precursor or a large ligand, or was on Mo or a compound.", "In all 26 whole reactions that were checked against tabulated enthalpies (of metal halides, carbonyls and RuO₄), all four methods put the way from the gaseous precursor to the film too far uphill, by a mean 1.6 to 1.9 eV a molecule (47% to 57% of the mean size). Their spread doesn't show this error, and how it's shared among the steps is unknown.", "A random 75 early fragments were searched again, about three times as hard and from another seed. In rev-vdW-DF2 that found a state over 0.1 eV lower (3% of a mean formation energy) in 6 of them, by at most 0.8 eV. The larger ones among them had had about 50 to 65 starts on PET-MAD, where later ones have 112."], "adsorption_energy_eV": {"reaction": "Ru(tmm)(CO)3(g) → Ru(tmm)(CO)3*", "rev-vdW-DF2": -1.53, "r²SCAN+rVV10": -1.53, "optB88-vdW": -1.71, "RPBE": -0.26, "range": "1.45 eV, 115% of their mean size (0.18 eV without RPBE)", "signs": "agree"}, "formation_energy_eV": {"reaction": "Ru(solid) + 7 CH4(g) + 3 H2O(g) → Ru(tmm)(CO)3* + 14 H2(g)", "rev-vdW-DF2": 8.74, "r²SCAN+rVV10": 10.01, "optB88-vdW": 8.23, "RPBE": 10.55, "range": "2.32 eV, 25% of their mean size (1.78 eV without RPBE)", "signs": "agree"}, "desorption": {"about": "Whole, by detailed balance with an ideal gas, assuming that every collision sticks with no barrier, on 15 sites a nm². It may react sooner. The adsorbate's atoms vibrate harmonically on a rigid slab, with imaginary modes and those under 50 cm⁻¹ raised to that, which understates the entropy of what is loosely bound.", "°C": [200, 300, 400], "rev-vdW-DF2_zero_point_change_on_adsorbing_eV": -0.05, "free_energy_of_adsorption_at_10_Pa_eV": {"rev-vdW-DF2": [-0.18, 0.11, 0.39], "r²SCAN+rVV10": [-0.18, 0.11, 0.39], "optB88-vdW": [-0.35, -0.07, 0.21]}, "log10_rate_constant_per_s": {"rev-vdW-DF2": [1.8, 4.6, 6.5], "r²SCAN+rVV10": [1.8, 4.6, 6.5], "optB88-vdW": [0.0, 3.1, 5.2], "range": [1.8, 1.5, 1.3]}, "unbound_at_this_structure_or_too_weakly_bound_for_a_rate_in": ["RPBE"]}, "in_rev-vdW-DF2": {"bonded": "Ru to 1 Al; C to 1 Al; O to 1 Al (×2)", "bonds_to_the_slab_Å": {"Ru1–Al(s)": [3.12], "C6–Al(s)": [2.04], "O13–Al(s)": [2.08], "O15–Al(s)": [2.06]}, "own_bonds_Å": {"Ru1–C2": 2.29, "Ru1–C5": 2.31, "C2–C5": 1.43, "C5–C6": 1.49, "Ru1–C9": 2.32, "C5–C9": 1.42, "Ru1–C12": 1.85, "C12–O13": 1.2, "Ru1–C14": 1.85, "C14–O15": 1.2, "Ru1–C16": 1.93, "C16–O17": 1.16}, "bader_charge_e": -1.73, "bader_charges_e": {"Ru1": 0.65, "C2": -0.15, "C5": -0.04, "C6": -0.58, "C9": -0.17, "C12": 0.7, "O13": -1.31, "C14": 0.66, "O15": -1.31, "C16": 0.91, "O17": -1.12}, "work_function_eV": {"clean": 3.39, "with_it": 3.86}, "largest_move_of_a_slab_atom_Å": 0.29, "wavenumbers_cm-1": "36 52 60 64 77 89 101 118 125 160 193 220 271 299 331 344 387 409 429 457 463 474 518 545 554 591 594 612 722 795 849 862 923 950 1006 1049 1100 1301 1331 1387 1443 1458 1675 1745 1976 2875 2926 3007 3046 3107 3125", "poses_and_their_eV_above_it_on_the_structures_mesh": [["Ru to 1 Al; C to 1 Al; O to 1 Al (×2)", 0.0], ["Ru to 2 Al; C to 1 Al (×3); O to 1 Al", 0.09], ["Ru to 1 Al; C to 1 Al; O to 1 Al (×2)", 0.12]], "structure_Å": "Ru1 0.00 0.00 3.30; C2 1.20 -1.56 4.46; H3 0.84 -2.59 4.48; H4 1.36 -1.11 5.44; C5 2.00 -1.15 3.35; C6 2.42 -2.14 2.31; H7 1.98 -3.12 2.56; H8 3.51 -2.26 2.44; C9 2.30 0.24 3.31; H10 2.49 0.78 4.24; H11 2.81 0.63 2.42; C12 -1.20 -1.25 2.65; O13 -2.01 -1.98 2.15; C14 -0.91 1.39 2.49; O15 -1.70 2.21 2.11; C16 -0.32 0.71 5.07; O17 -0.71 1.10 6.09; Al(s) 0.13 0.11 0.19; Al(s) 2.23 -1.96 0.29; Al(s) -1.98 -2.00 0.07; Al(s) -1.98 2.25 0.07"}, "run_times": ["a search for a fragment's poses with the learned potential PET-MAD (143 atoms): 1,227 s on 16 vCPUs (AMD EPYC).", "relaxations with a learned potential, and not DFT (143 atoms): 36 s on one shared H100.", "rev-vdW-DF2 relaxation of a slab, 5 runs (126 to 143 atoms): 84 to 687 s each on 16 vCPUs (AMD EPYC).", "rev-vdW-DF2 single point on a slab, with a search for lower electronic states, 4 runs (126 to 143 atoms): 52 to 442 s each on 16 vCPUs (AMD EPYC).", "r²SCAN+rVV10 single point on a slab, with a search for lower electronic states, 2 runs (126 to 143 atoms): 325 to 367 s each on 16 vCPUs (AMD EPYC).", "optB88-vdW single point on a slab, with a search for lower electronic states, 2 runs (126 to 143 atoms): 91 to 153 s each on 16 vCPUs (AMD EPYC).", "RPBE single point on a slab, with a search for lower electronic states, 2 runs (126 to 143 atoms): 63 to 129 s each on 16 vCPUs (AMD EPYC).", "rev-vdW-DF2 force constants of an adsorbate by finite differences in the DFT code, 3 runs (143 atoms): 1,281 to 1,729 s each on 16 vCPUs (AMD EPYC)."]}